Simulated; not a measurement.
{"formula": "SrCa3Hf4O12", "space_group": "Pm", "property": "dielectric response", "method": {"name": "r²SCAN perturbation theory, at 0 K", "program": "dft", "known_error": "In our tests against measurements, in r²SCAN, electronic permittivities under 5, in transition metals' compounds, were typically 10% off (4 crystals), and static ones from 20 to 40 were 16% off (20, mostly measured at room temperature)."}, "notes": ["The indices and the reflectance, at normal incidence, hold well below the gap and above the vibrations, and the polarisability is by Clausius and Mossotti's relation. A single permittivity is a mean over directions, and the single index and the reflectance follow from the mean electronic permittivity. The principal indices are listed lowest first, and the birefringence is their spread.", "Tensors have x along a and y in the plane of a and b, and a Born tensor is that of the atom at its site's listed position, with a row for each direction of the field. An element's sites are numbered in the structure's order.", "The listed frequencies are harmonic, at Γ and transverse, with each degenerate set given once. Stability away from Γ wasn't calculated.", "The static permittivity is for a cell that keeps its shape, so it leaves out any part from a piezoelectric strain.", "The values leave out spin–orbit coupling.", "The remaining notes are on the crystal's structure and ground state.", "The gap in r²SCAN is typically 20 to 30% too narrow, by our tests."], "structure": {"cell": {"a": 5.61, "b": 8.022, "c": 5.752, "beta": 89.91}, "sites": [["Sr", "1a", -0.0015, 0, -0.0039], ["Ca", "1a", 0.4754, 0, 0.5063], ["Ca", "1b", 0.4986, 0.5, 0.415], ["Ca", "1b", 0.9782, 0.5, 0.9064], ["Hf", "2c", 0.4884, 0.2531, 0.9591], ["Hf", "2c", 0.9896, 0.2522, 0.4565], ["O", "1a", 0.5664, 0, 0.9201], ["O", "1a", 0.8894, 0, 0.4405], ["O", "1b", 0.0891, 0.5, 0.4894], ["O", "1b", 0.3858, 0.5, 1.0015], ["O", "2c", 0.1965, 0.2093, 0.7491], ["O", "2c", 0.2914, 0.1982, 0.2582], ["O", "2c", 0.6947, 0.3063, 0.6648], ["O", "2c", 0.7904, 0.3024, 0.1591]], "relaxed_in": "r²SCAN", "starting_structure": "a calculated one from the Materials Project"}, "values": {"static_permittivity": 29.6, "electronic_permittivity": 4.09, "ionic_permittivity": 25.5, "refractive_index": 2.02, "principal_refractive_indices": [2.013, 2.022, 2.029], "birefringence": 0.016, "reflectance_below_the_gap": 0.114, "electronic_polarisability_Å3_per_formula_unit": 31.3, "static_permittivity_tensor": [[26.1, 0, -1.9], [0, 36.7, 0], [-1.9, 0, 25.8]], "electronic_permittivity_tensor": [[4.1, 0, 0.02], [0, 4.05, 0], [0.02, 0, 4.11]], "born_charges_e": [{"site": "Sr", "mean": 2.45, "tensor": [[2.52, 0, -0.11], [0, 2.41, 0], [-0.13, 0, 2.43]]}, {"site": "Ca1", "mean": 2.43, "tensor": [[2.48, 0, 0.15], [0, 2.36, 0], [0.17, 0, 2.44]]}, {"site": "Ca2", "mean": 2.44, "tensor": [[2.51, 0, 0.13], [0, 2.37, 0], [0.17, 0, 2.43]]}, {"site": "Ca3", "mean": 2.42, "tensor": [[2.45, 0, -0.09], [0, 2.39, 0], [-0.14, 0, 2.4]]}, {"site": "Hf1", "mean": 5.54, "tensor": [[5.53, 0.51, -0.31], [-0.29, 5.53, 0.26], [0.25, 0.06, 5.58]]}, {"site": "Hf2", "mean": 5.54, "tensor": [[5.53, -0.48, 0.38], [0.37, 5.5, 0.17], [-0.18, 0.11, 5.6]]}, {"site": "O1", "mean": -2.68, "tensor": [[-2.01, 0, -0.02], [0, -4.24, 0], [-0.11, 0, -1.78]]}, {"site": "O2", "mean": -2.64, "tensor": [[-2.02, 0, 0.05], [0, -4.13, 0], [0.11, 0, -1.78]]}, {"site": "O3", "mean": -2.66, "tensor": [[-2.01, 0, 0.02], [0, -4.22, 0], [0.12, 0, -1.75]]}, {"site": "O4", "mean": -2.65, "tensor": [[-1.99, 0, -0.03], [0, -4.18, 0], [-0.13, 0, -1.77]]}, {"site": "O5", "mean": -2.69, "tensor": [[-3.04, -0.03, -1.22], [-0.02, -1.87, 0.12], [-1.25, 0.09, -3.15]]}, {"site": "O6", "mean": -2.65, "tensor": [[-2.96, 0.02, 1.11], [0.03, -1.85, 0.1], [1.18, 0.11, -3.12]]}, {"site": "O7", "mean": -2.65, "tensor": [[-3.01, 0.03, 1.16], [0.01, -1.84, 0.11], [1.16, 0.1, -3.1]]}, {"site": "O8", "mean": -2.65, "tensor": [[-3.0, 0, -1.16], [-0.02, -1.83, 0.09], [-1.2, 0.1, -3.12]]}], "infrared_active_frequencies_cm-1": [87, 91, 108, 108, 112, 127, 128, 144, 151, 157, 159, 170, 176, 177, 185, 187, 189, 195, 200, 207, 214, 219, 231, 239, 239, 244, 252, 252, 281, 290, 299, 306, 316, 318, 340, 346, 353, 354, 381, 386, 423, 433, 438, 461, 469, 486, 498, 515, 518, 525, 539, 578, 585, 588, 737, 775, 798], "permittivity_that_each_adds": [0.27, 1.88, 0.81, 0.53, 0.02, 0.45, 3.76, 0.01, 0.01, 0.8, 0.02, 0.39, 0.33, 0.08, 2.0, 2.02, 0.73, 0.27, 0.17, 0.02, 0.23, 0.0, 1.53, 0.35, 2.5, 0.19, 0.12, 1.36, 0.08, 0.05, 0.25, 1.09, 0.05, 0.93, 0.25, 0.26, 0.03, 0.03, 0.03, 0.02, 0.0, 0.0, 0.0, 0.05, 0.01, 0.0, 0.02, 0.53, 0.22, 0.25, 0.4, 0.0, 0.0, 0.01, 0.0, 0.0, 0.0], "other_optical_frequencies_cm-1": [], "highest_polar_longitudinal_frequency_cm-1": 798}, "ground_state": {"method": "r²SCAN", "program": "dft", "energy_above_hull_meV_per_atom": 8, "magnetic_order": "none"}, "notes_on_the_results": {"notes": ["Of the 25.5 that the ions add to the mean permittivity, 3.76 comes from the vibration at 128 cm⁻¹ (kinetic energy 41% Ca, 30% O and 25% Hf) and 2.50 from that at 239 cm⁻¹ (53% O, 27% Hf and 19% Ca). The lowest vibration that adds 0.1 or more is at 87 cm⁻¹ (78% Hf and 17% O), and adds 0.27. The polar vibrations' mean frequency, weighted by what each adds and taken over inverse squares, is 160 cm⁻¹.", "The lowest optical vibration's kinetic energy is 78% Hf and 17% O, and the highest one's 100% O."]}, "run_times": {"this_property": ["r²SCAN DFPT Γ-point phonons, permittivity and Born charges with their ground state (20 atoms, 36 k-points, further k-points of its own for the field's response): 93 s on 16 vCPUs (AMD EPYC)."]}}